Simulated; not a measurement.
{"material": "AlN with Mg on 6.25% of the cation sites and compensating vacancies on 2.08% of the N sites, stress-free", "series": ["Wurtzites with 3 Mg on cation sites and 1 anion vacancy, in a cell of 48 formula units, stress-free: the host changes", "AlN with 3 X on cation sites and 1 anion vacancy, in a cell of 48 formula units, stress-free: the element X changes", "AlN with 3n Mg on cation sites and n anion vacancies, in a cell of 48 formula units, stress-free: the number n changes"], "method": "Plane-wave PAW DFT in our DFT code, with static nuclei, in a neutral periodic cell of 48 formula units, Al45Mg3N47. Structures were searched with the learned potential PET-MAD, which also proposed the steps, and relaxed on r²SCAN+rVV10's forces at the k-point (¼, ¼, ¼). Values in r²SCAN, PBEsol and LDA are each relaxed again in that functional, on its own lattice, and HSE06's are single points on the r²SCAN+rVV10 structures. Energies, gaps and charges are taken on four k-points that include Γ, after a search for lower electronic states, which also tries spin in the main method, and in the others if the gap is narrow. A gap is between the last filled and the first empty level there, a defect's included. The smooth cutoff is centred at 570 eV, or 510 eV in HSE06. The cell's size and c/a are free, and it keeps its hexagonal or cubic shape. The cations are in one fixed quasi-random arrangement. Coordinations are Hoppe's effective ones, with their weighted bond lengths. PET-MAD tried each compensating vacancy or guest anion on each site in turn, separately in each stress-free phase. The layered structure is the wurtzite's own cell, relaxed with each column's mean buckling held at zero, so it needn't be a minimum. Rock salt and zinc blende have a quasi-random arrangement of their own. Two cells' levels are lined up by the mean electrostatic potential at their N atoms. There is no vibrational, surface or interface energy.", "known_errors": ["The checks against measurements give mean differences, for r²SCAN+rVV10 unless another method is named. Our marks were set beforehand. A value's is in brackets, and changes between compositions or stresses have to be within 50% of their size, with 80% going the right way.", "The lattice constant a, against AlScN and GaScN films: 0.8% off on 13 values (mark 1%); the changes are 31% off; 9 of 9 go the right way. This met our marks.", "The ratio c/a, against AlScN, AlBN, GaScN and ZnMgO films: 0.9% off on 20 values (mark 1.5%); the changes are 33% off; 12 of 12 go the right way. This met our marks.", "The HSE06 gap, against AlScN, AlBN, AlYN and ZnMgO films: 12% off on 13 values (mark 10%); the changes are 39% off; 7 of 8 go the right way. This missed our marks.", "The dopant's share past which rock salt is lower than wurtzite, against where it first appears in films: 33% off on 4 values (mark 25%). This missed our marks. It's 49% against 35 to 40% in AlScN, 37% against 58% in ZnMgO, and 19% against 30% in AlCrN.", "Other dopants weren't checked, nor the effects of vacancies or strain.", "VASP's r²SCAN+rVV10 differs by 1% on 7 energies (of 339 meV per formula unit on average).", "In undoped crystals, on 33 energies (of 350 meV per formula unit on average), the differences from the RPA are 3% for r²SCAN+rVV10, 5% for r²SCAN, 9% for PBEsol, 6% for LDA and 4% for HSE06.", "A doped cell's stress-free phases are searched twice, the second time harder. So a lower form may remain.", "Another quasi-random arrangement of the dopants changed 36 energies between phases by 5% on average, and 27 meV per formula unit at most."], "energy_over_the_wurtzite_phase_meV_per_formula_unit": {"layered hexagonal (held flat)": {"r²SCAN+rVV10": 153.3, "r²SCAN": 163.7, "PBEsol": 126.6, "LDA": 121.4, "HSE06": 154.4, "methods_agree_on_the_sign": "yes"}, "rock salt": {"r²SCAN+rVV10": 228.0, "r²SCAN": 268.8, "PBEsol": 145.9, "LDA": 129.6, "HSE06": 223.7, "methods_agree_on_the_sign": "yes"}, "zinc blende": {"r²SCAN+rVV10": 45.9, "r²SCAN": 46.4, "PBEsol": 41.4, "LDA": 42.1, "HSE06": 50.1, "methods_agree_on_the_sign": "yes"}}, "lowest_of_these": {"r²SCAN+rVV10": "wurtzite", "r²SCAN": "wurtzite", "PBEsol": "wurtzite", "LDA": "wurtzite", "HSE06": "wurtzite"}, "changes": {"from": "AlN, stress-free", "the layered hexagonal (held flat) phase's energy over the wurtzite phase's, in meV per formula unit": {"r²SCAN+rVV10": -64.1, "r²SCAN": -63.7, "PBEsol": -58.1, "LDA": -59.8, "HSE06": -61.5, "methods_agree_on_the_sign": "yes"}, "the rock salt phase's energy over the wurtzite phase's, in meV per formula unit": {"r²SCAN+rVV10": -72.9, "r²SCAN": -73.4, "PBEsol": -62.8, "LDA": -64.4, "HSE06": -66.7, "methods_agree_on_the_sign": "yes"}, "the zinc blende phase's energy over the wurtzite phase's, in meV per formula unit": {"r²SCAN+rVV10": -2.0, "r²SCAN": -1.9, "PBEsol": -3.1, "LDA": -3.0, "HSE06": -2.2, "methods_agree_on_the_sign": "too close to tell"}, "the wurtzite phase's gap, in eV": {"r²SCAN+rVV10": -3.09, "r²SCAN": -3.0, "PBEsol": -2.65, "LDA": -2.94, "HSE06": -3.1, "methods_agree_on_the_sign": "yes"}, "the wurtzite phase's last filled and first empty levels, in eV": {"HSE06": [0.21, -2.88]}}, "phases": {"wurtzite": {"search": "PET-MAD relaxed 91 starts, of which 91 kept this phase, and r²SCAN+rVV10 refined 8.", "r²SCAN+rVV10": {"a_A": 3.129, "c_A": 4.988, "c_over_a": 1.594, "mean_u": 0.3853, "least_and_most_buckling_of_a_column_A": [0.1, 0.64], "volume_per_cation_site_A3": 21.14, "by_element": {"Al": {"coordination": 3.9, "bond_A": 1.887, "bader_charge_e": 2.5}, "Mg": {"coordination": 3.6, "bond_A": 2.015, "bader_charge_e": 1.68}, "N": {"coordination": 4.0, "bond_A": 1.892, "bader_charge_e": -2.5}}}, "r²SCAN": {"a_A": 3.132, "c_A": 4.996}, "PBEsol": {"a_A": 3.138, "c_A": 4.999}, "LDA": {"a_A": 3.113, "c_A": 4.959}, "gap_eV": {"r²SCAN+rVV10": 1.8, "r²SCAN": 1.9, "PBEsol": 1.46, "LDA": 1.48, "HSE06": 2.53}, "lowest_sites_found": [{"what": "anion vacancy", "bonded_sites": ["Al", "Al", "Al", "Mg"], "nearest_dopant_A": 1.9}]}, "layered hexagonal (held flat)": {"r²SCAN+rVV10": {"a_A": 3.316, "c_A": 4.132, "c_over_a": 1.246, "mean_u": 0.5, "least_and_most_buckling_of_a_column_A": [0.0, 0.0], "volume_per_cation_site_A3": 19.67, "by_element": {"Al": {"coordination": 4.6, "bond_A": 1.944, "bader_charge_e": 2.52}, "Mg": {"coordination": 4.4, "bond_A": 2.047, "bader_charge_e": 1.7}, "N": {"coordination": 4.7, "bond_A": 1.948, "bader_charge_e": -2.52}}}, "r²SCAN": {"a_A": 3.32, "c_A": 4.137}, "PBEsol": {"a_A": 3.326, "c_A": 4.143}, "LDA": {"a_A": 3.301, "c_A": 4.103}, "gap_eV": {"r²SCAN+rVV10": 1.36, "r²SCAN": 1.44, "PBEsol": 0.96, "LDA": 1.03, "HSE06": 2.04}, "last_filled_and_first_empty_levels'_shifts_from_the_wurtzite_phase_eV": {"HSE06": [0.94, 0.45]}}, "rock salt": {"search": "PET-MAD relaxed 91 starts, of which 91 kept this phase, and r²SCAN+rVV10 refined 10.", "r²SCAN+rVV10": {"a_A": 4.057, "volume_per_cation_site_A3": 16.7, "by_element": {"Al": {"coordination": 5.8, "bond_A": 2.015, "bader_charge_e": 2.54}, "Mg": {"coordination": 6.0, "bond_A": 2.116, "bader_charge_e": 1.71}, "N": {"coordination": 5.9, "bond_A": 2.02, "bader_charge_e": -2.54}}}, "r²SCAN": {"a_A": 4.062}, "PBEsol": {"a_A": 4.068}, "LDA": {"a_A": 4.033}, "gap_eV": {"r²SCAN+rVV10": 1.37, "r²SCAN": 1.44, "PBEsol": 0.9, "LDA": 0.92, "HSE06": 1.96}, "last_filled_and_first_empty_levels'_shifts_from_the_wurtzite_phase_eV": {"HSE06": [0.63, 0.05]}, "lowest_sites_found": [{"what": "anion vacancy", "bonded_sites": ["Al", "Al", "Al", "Al", "Al", "Al"], "nearest_dopant_A": 4.5}]}, "zinc blende": {"search": "PET-MAD relaxed 91 starts, of which 91 kept this phase, and r²SCAN+rVV10 refined 2.", "r²SCAN+rVV10": {"a_A": 4.393, "volume_per_cation_site_A3": 21.19, "by_element": {"Al": {"coordination": 3.9, "bond_A": 1.889, "bader_charge_e": 2.49}, "Mg": {"coordination": 3.3, "bond_A": 1.991, "bader_charge_e": 1.66}, "N": {"coordination": 4.0, "bond_A": 1.893, "bader_charge_e": -2.49}}}, "r²SCAN": {"a_A": 4.398}, "PBEsol": {"a_A": 4.404}, "LDA": {"a_A": 4.369}, "gap_eV": {"r²SCAN+rVV10": 1.42, "r²SCAN": 1.51, "PBEsol": 1.07, "LDA": 1.11, "HSE06": 2.11}, "last_filled_and_first_empty_levels'_shifts_from_the_wurtzite_phase_eV": {"HSE06": [0.05, -0.37]}, "lowest_sites_found": [{"what": "anion vacancy", "bonded_sites": ["Al", "Al", "Mg", "Mg"], "nearest_dopant_A": 1.9}]}}, "r²SCAN+rVV10_structure_of_the_wurtzite_phase": {"cell_A": [[9.386, 0.0, 0.0], [0.0, 10.838, 0.0], [0.0, 0.0, 9.977]], "fractional_positions": {"Al": "0.0003 0.0005 0.9998; 0.1671 0.2512 0.9994; 0.0037 0.1630 0.2508; 0.1650 0.4177 0.2502; 0.0009 0.9985 0.4998; 0.1679 0.2520 0.5009; 0.0026 0.1661 0.7505; 0.1669 0.4184 0.7515; 0.0000 0.5016 0.9985; 0.1667 0.7500 0.0005; 0.0003 0.6703 0.2519; 0.1652 0.9148 0.2499; 0.0021 0.5032 0.5040; 0.1652 0.7523 0.5004; 0.0013 0.6682 0.7505; 0.1667 0.9174 0.7519; 0.3333 0.0002 0.9982; 0.5017 0.2515 0.0008; 0.3293 0.1636 0.2501; 0.4641 0.3972 0.2680; 0.4999 0.2443 0.5039; 0.3333 0.1634 0.7520; 0.3355 0.5020 0.0009; 0.4982 0.7513 0.9992; 0.3322 0.6704 0.2515; 0.4984 0.9169 0.2493; 0.3280 0.5053 0.5034; 0.4997 0.7511 0.5023; 0.3304 0.6689 0.7499; 0.4982 0.9190 0.7517; 0.6673 0.9998 0.0001; 0.8334 0.2497 0.9988; 0.6664 0.1636 0.2522; 0.8669 0.3985 0.2665; 0.6670 0.9965 0.5000; 0.8327 0.2443 0.5036; 0.6657 0.1632 0.7507; 0.8426 0.4123 0.7473; 0.6668 0.5018 0.9269; 0.8358 0.7522 0.0000; 0.8360 0.9186 0.2498; 0.6678 0.5011 0.5133; 0.8356 0.7517 0.5023; 0.6687 0.6774 0.7434; 0.8356 0.9192 0.7506", "Mg": "0.3333 0.0001 0.4988; 0.4885 0.4108 0.7443; 0.6658 0.6889 0.2600", "N": "0.0007 0.0019 0.1895; 0.1647 0.2525 0.1904; 0.0003 0.1679 0.4409; 0.1635 0.4190 0.4393; 0.0010 0.0018 0.6913; 0.1673 0.2517 0.6925; 0.0005 0.1679 0.9416; 0.1674 0.4184 0.9436; 0.9972 0.5011 0.1913; 0.1660 0.7478 0.1902; 0.9991 0.6653 0.4421; 0.1553 0.9115 0.4358; 0.0009 0.5005 0.6919; 0.1648 0.7523 0.6915; 0.0003 0.6662 0.9406; 0.1651 0.9162 0.9437; 0.3313 0.0004 0.1907; 0.5010 0.2481 0.1926; 0.3326 0.1808 0.4346; 0.5024 0.4186 0.4475; 0.3312 0.9989 0.7044; 0.5002 0.2356 0.6887; 0.3340 0.1693 0.9447; 0.5019 0.4184 0.9551; 0.3317 0.5006 0.1945; 0.4881 0.7538 0.1852; 0.3327 0.6685 0.4411; 0.5118 0.9101 0.4357; 0.3197 0.5077 0.6877; 0.4976 0.7522 0.6929; 0.3326 0.6666 0.9406; 0.5015 0.9178 0.9425; 0.6677 0.0003 0.1902; 0.8331 0.2492 0.1915; 0.6678 0.1652 0.4411; 0.8319 0.4155 0.4459; 0.6684 0.9978 0.6916; 0.8342 0.2478 0.6920; 0.6675 0.1674 0.9425; 0.8368 0.4155 0.9401; 0.8446 0.7556 0.1871; 0.6685 0.6629 0.4588; 0.8342 0.9170 0.4406; 0.6769 0.5040 0.7096; 0.8381 0.7542 0.6921; 0.6680 0.6714 0.9388; 0.8343 0.9185 0.9406"}}, "run_times": ["one phase's search with PET-MAD, and its r²SCAN+rVV10 relaxations in our DFT code, 6 runs (95 atoms): 222 to 851 s each on 8 vCPUs (AMD EPYC 9755, Intel Xeon).", "one route's r²SCAN+rVV10 relaxations and elastic bands in our DFT code, with starts and steps from PET-MAD (95 atoms): 551 s on 8 vCPUs (AMD EPYC 9755).", "r²SCAN+rVV10 single points in our DFT code, with a search for lower electronic states and Bader charges (95 atoms): 504 s on 8 vCPUs (AMD EPYC 9755).", "the phases, bands and saddle relaxed again in r²SCAN, in our DFT code, with steps from PET-MAD (95 atoms): 475 s on 8 vCPUs (AMD EPYC 9755).", "r²SCAN single points in our DFT code, with a search for lower electronic states (95 atoms): 116 s on 8 vCPUs (AMD EPYC 9755).", "the phases, bands and saddle relaxed again in PBEsol, in our DFT code, with steps from PET-MAD (95 atoms): 395 s on 8 vCPUs (AMD EPYC 9755).", "PBEsol single points in our DFT code, with a search for lower electronic states (95 atoms): 82 s on 8 vCPUs (AMD EPYC 9755).", "the phases, bands and saddle relaxed again in LDA, in our DFT code, with steps from PET-MAD (95 atoms): 301 s on 8 vCPUs (AMD EPYC 9755).", "LDA single points in our DFT code, with a search for lower electronic states (95 atoms): 59 s on 8 vCPUs (AMD EPYC 9755).", "HSE06 single points in our DFT code, with a search for lower electronic states (95 atoms): 70 s on one H100."]}